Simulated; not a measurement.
{"formula": "Cu2In2SeS3", "space_group": "C2", "property": "surface energy and band edges", "of": {"face": "(1 1 0)", "terminations": ["Cu, with S at 0.60 Å beneath it as cut", "Se, with In at 0.83 Å beneath it as cut"]}, "method": {"name": "r²SCAN on a slab, with HSE06 for the band edges that are marked so", "program": "dft", "known_error": "In our tests on ten faces, ionisation energies were on average 0.4 eV off in HSE06 and 0.8 in r²SCAN, and up to 1.1 and 1.7 too low (MgO), and seven faces' affinities 0.3 and 0.4 eV off on average, and up to 0.9 and 1.2; the surface energy is untested."}, "notes": ["The cut breaks 5.7 Cu–Se (2.46 Å), 2.8 Cu–S (2.30 Å) and 2.8 In–S (2.51 Å) bonds per nm², for the two new faces together.", "The slab's two sides differ, so its energy and stress are their means, and any pair of numbers is in the order of the terminations.", "The slab is bare and stoichiometric. A learned potential (PET-OMat) chose its cut and starting positions, from which r²SCAN relaxed it, with its middle held. A reconstruction may have been missed.", "The remaining notes are on the crystal's structure and ground state.", "r²SCAN puts Cu's and Ag's filled d levels too high, so such a compound's gap is typically 0.6 to 1.1 eV too narrow, and can close."], "caution": "Some of these results are doubtful; see the notes after them.", "values": {"mean_surface_energy_J_per_m2": 0.48, "ionisation_energy_eV": [5.29, 5.08], "electron_affinity_eV": [5.0, 4.79], "ionisation_energy_hse06_eV": [5.93, 5.63], "electron_affinity_hse06_eV": [4.84, 4.54], "mean_tensile_surface_stress_averaged_over_directions_N_per_m": 0.1, "outer_atoms_move_out_from_slab_middle_A": [{"Cu": -0.91}, {"Se": 0.04}]}, "structure": {"cell": {"a": 12.565, "b": 5.593, "c": 5.586, "beta": 116.28}, "sites": [["Cu", "4c", 0.1324, 0, 0.3984], ["In", "4c", 0.1263, 0.4805, 0.8717], ["Se", "2a", 0, 0.7727, 0], ["S", "2b", 0, 0.2086, 0.5], ["S", "4c", 0.25, 0.7368, 0.7243]], "relaxed_in": "r²SCAN", "starting_structure": "a calculated one from the Open Quantum Materials Database", "slab": {"atoms": 32, "thickness_A": 20.0, "surface_cell": {"a": 5.59, "b": 6.88, "gamma": 113.9}}}, "ground_state": {"method": "r²SCAN", "program": "dft", "energy_above_hull_meV_per_atom": 3, "magnetic_order": "none"}, "notes_on_the_results": {"notes": ["Relaxing moves Cu atoms by up to 1.0 Å, so the values are of a face that has rearranged, and may no longer end as it was cut.", "Another cut of this face gives 0.52 J/m², as the mean of its two sides."]}, "run_times": {"this_property": ["The learned potential PET-OMat, first guess at the structure, which DFT may not use (8 atoms): 12 s on 4 vCPUs (AMD EPYC).", "The learned potential PET-OMat, screening and relaxations of candidate slabs, 3 runs (at most 128 atoms): from 54 s (1 face) to 5.6 min (15 faces) on 16 vCPUs (AMD EPYC), summing to 7.5 min.", "r²SCAN single point, 16 runs: from 21 s (16 atoms, 105 k-points) to 4.3 min (64 atoms, 48 k-points, cell with vacuum) on 16 vCPUs (AMD EPYC), summing to 15 min.", "r²SCAN single point, 7 runs: from 37 s (8 atoms, 210 k-points) to 47 s (24 atoms, 9 k-points, cell with vacuum) on 4 vCPUs (AMD EPYC), summing to 4.8 min.", "r²SCAN relaxation in a fixed cell, 8 runs (16 k-points, cell with vacuum): from 28 s (24 atoms, 5 steps) to 43 s (32 atoms, 5 steps) on 16 vCPUs (AMD EPYC), summing to 4.9 min.", "r²SCAN single point with band energies, 4 runs (32 atoms, 30 k-points, bands at 29 k-points, cell with vacuum): 70 to 81 s each on 16 vCPUs (AMD EPYC), summing to 5.0 min.", "r²SCAN single point with band energies, 2 runs (8 atoms, bands at 1 k-point): 17 s (100 k-points) and 19 s (135 k-points) on 4 vCPUs (AMD EPYC).", "HSE06 single point (8 atoms, 100 k-points): 20 s on 16 vCPUs (AMD EPYC).", "HSE06 single point, 4 runs (24 atoms, 9 k-points, cell with vacuum): 8.6 to 9.8 min each on 16 vCPUs (AMD EPYC), summing to 37 min.", "Together these used 19 vCPU-hours.", "These runs were for 5 cuts of its faces together."]}}